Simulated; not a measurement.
{"formula": "BaY5Bi6", "space_group": "C2/m", "property": "relaxed structure and formation energy", "method": {"name": "r²SCAN+rVV10", "program": "dft"}, "notes": ["A learned potential took the relaxation's first steps, and DFT finished it. No distortion of lower symmetry was looked for, except any that an order of spins or orbitals brings, so the crystal may be unstable against one.", "The values with spin–orbit coupling rest on a further run, with no atom moved. All the others leave it out.", "The hull is built from a list of measured and predicted phases of these elements, in the same method. Most of those were relaxed by a learned potential and then loosely by DFT, which in a few left the potential's cell as it was.", "In our tests the cohesive energies of 22 transition metals missed by 0.4 eV per atom on average, and a compound carries its elements' errors in proportion.", "Without spin–orbit coupling, which lowers free atoms of Tl, Pb, Bi and Po, the cohesive energy is too high.", "The states at the Fermi level are averaged over about 0.1 eV.", "A label such as Y1 counts that element's sites, in the structure's order.", "The formation energy is relative to bcc Ba, hcp Y (ferromagnetic in r²SCAN+rVV10, unlike the real metal; the moments lower that metal by about 40 meV per Y atom) and rhombohedral Bi.", "Our list of phases has no other structure of this formula, so none was compared."], "structure": {"cell": {"a": 7.86, "b": 13.627, "c": 7.871, "beta": 109.64}, "sites": [["Ba", "2a", 0, 0, 0], ["Y", "2d", 0, 0.5, 0.5], ["Y", "4g", 0, 0.3313, 0], ["Y", "4h", 0, 0.1597, 0.5], ["Bi", "4i", 0.2657, 0, 0.7443], ["Bi", "8j", 0.2369, 0.3246, 0.7383]], "relaxed_in": "r²SCAN+rVV10", "before_relaxation": {"source": "a guess, made by putting other elements into a known structure and scaling its cell", "space_group": "C2/m", "cell": {"a": 7.842, "b": 13.594, "c": 7.85, "beta": 109.47}, "sites": [["Ba", "2a", 0, 0, 0], ["Y", "2d", 0, 0.5, 0.5], ["Y", "4g", 0, 0.3324, 0], ["Y", "4h", 0, 0.1648, 0.5], ["Bi", "4i", 0.2542, 0, 0.7489], ["Bi", "8j", 0.2467, 0.3313, 0.7474]]}}, "values": {"formation_energy_eV_per_atom": -1.078, "energy_above_hull_meV_per_atom": 57, "cohesive_energy_eV_per_atom": 4.35, "band_gap_eV": 0.0, "states_at_fermi_level_per_eV_per_atom": 0.23, "unenhanced_sommerfeld_coefficient_mJ_per_K2_per_mol_of_atoms": 0.53, "density_g_per_cm3": 7.68, "volume_Å3_per_atom": 33.08, "magnetic_order": "none", "formation_energy_with_spin_orbit_eV_per_atom": -1.08, "band_gap_with_spin_orbit_eV": 0.0, "states_at_fermi_level_with_spin_orbit_per_eV_per_atom": 0.25, "dimensions_of_bonding": 3, "is_polar": false, "nearest_neighbours_Å": {"Y–Bi": 3.08, "Ba–Bi": 3.35}, "neighbours": {"Ba": "6 Bi (2 at 3.35 and 4 at 3.37 Å) [octahedron]", "Y1": "6 Bi (2 at 3.08 and 4 at 3.22 Å) [octahedron, angles 84 to 96°]", "Y2": "6 Bi (2 at 3.19, 2 at 3.20 and 2 at 3.21 Å) [octahedron, angles 87 to 96°]", "Y3": "6 Bi (2 at 3.11, 2 at 3.18 and 2 at 3.23 Å) [octahedron, angles 86 to 96°]", "Bi1": "5 Y (1 at 3.08, 2 at 3.18 and 2 at 3.20 Å) and 1 Ba at 3.35 Å", "Bi2": "5 Y at 3.11 to 3.23 Å and 1 Ba at 3.37 Å"}, "lowest_mixture_of_other_formulas": [{"formula": "YBi", "space_group": "Fm-3m", "share_of_atoms": 0.833, "formation_energy_eV_per_atom": -1.141, "structure_is_from": "the Materials Project"}, {"formula": "Ba11Bi10", "space_group": "Immm", "share_of_atoms": 0.135, "formation_energy_eV_per_atom": -1.142, "structure_is_by_analogy": true}, {"formula": "Ba2Bi3", "space_group": "Immm", "share_of_atoms": 0.032, "formation_energy_eV_per_atom": -0.952, "structure_is_from": "the Materials Project"}], "energy_above_that_mixture_meV_per_atom": 57}, "notes_on_the_results": {"notes": ["No lower state came from starting with parallel spins."], "on_the_method": {"known_error": "On compounds with a large volume per atom in our tests, it missed measured formation enthalpies by 0.06 eV per atom and volumes by 1.7% on average. Its competing phases and elements may have used any of our builds. Put on one zero, their energies agreed within 0.13 meV per atom in nine of ten, but about one magnetic run in fifty ended in another state."}}, "run_times": {"relaxation_and_ground_state": ["The learned potential PET-MAD, first guess at the structure, which DFT may not use (12 atoms): 11 s on 4 vCPUs (AMD EPYC).", "r²SCAN+rVV10 single point (12 atoms, 3×3×3 k-mesh, spin-polarised): 16 s on 4 vCPUs (AMD EPYC).", "r²SCAN+rVV10 single point, 4 runs (12 atoms): from 7 s (100 k-points, light settings) to 17 s (294 k-points) on 16 vCPUs (AMD EPYC), summing to 47 s.", "r²SCAN+rVV10 relaxation (12 atoms, 96 k-points, 4 steps): 16 s on 16 vCPUs (AMD EPYC).", "r²SCAN+rVV10 single point with band energies (12 atoms, 5×5×5 k-mesh, bands at 185 k-points): 21 s on 16 vCPUs (AMD EPYC).", "r²SCAN+rVV10 single point with density of states (12 atoms, 60 k-points, 480-point k-mesh for the density of states): 20 s on 16 vCPUs (AMD EPYC).", "r²SCAN+rVV10+SOC single point with density of states (12 atoms, 60 k-points, 480-point k-mesh for the density of states): 65 s on 16 vCPUs (AMD EPYC).", "Together these used 47 vCPU-minutes."]}}